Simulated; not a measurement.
{"formula": "MgF2", "space_group": "P4_2/mnm", "property": "the elastic constants, and the bulk, shear and Young's moduli", "method": {"name": "small strains, starting from the crystal as relaxed in r²SCAN+D4", "program": "our DFT code", "run_in": "r²SCAN+D4", "as_run": ["Our DFT code strained the relaxed crystal, in r²SCAN+D4."], "in_general": "The cell is strained slightly along each independent direction, its atoms are relaxed, and the elastic constants are read from the stresses, in the ground state's own method and magnetic order. The moduli are Hill's means for a dense polycrystal at 0 K. They say how a perfect crystal gives at first, and nothing of when it yields or breaks. Our DFT code, VASP or ABINIT gives the forces and stresses, and our own scripts fit the constants to them. Outside our DFT code they also relax the atoms, and they correct VASP's stress for its cutoff."}, "notes": ["Our DFT code strained the relaxed crystal, in r²SCAN+D4."], "structure": {"cell": {"a": 4.611, "c": 3.041}, "sites": [["Mg", "2a", 0, 0, 0], ["F", "4f", 0.3028, 0.3028, 0]], "relaxed_in": "r²SCAN+D4", "starting_structure": "a measured one from the Crystallography Open Database"}, "values": {"bulk_modulus_in_GPa": 107, "shear_modulus_in_GPa": 55, "Young's_modulus_in_GPa": 142}, "notes_on_the_results": {"notes": ["Elastic constants in GPa (atoms relaxed under strains of about 1%, x along a and y in the plane of a and b): C₁₁ = 145, C₁₂ = 97.9, C₁₃ = 66.3, C₃₃ = 211, C₄₄ = 57.3, C₆₆ = 104.", "A polycrystal, by Hill's mean: bulk modulus 107 GPa, shear modulus 55.4 GPa, Young's modulus 142 GPa, Poisson's ratio 0.28.", "A scan of these strained cells with the program dftd4 found no sharp step in D4."]}, "run_times": {"this_calculation": ["Our DFT code, r²SCAN+D4 relaxation in a fixed cell for the elastic constants, 5 runs (6 atoms, 300 k-points): from 3 s (1 step) to 13 s (4 steps) on 4 vCPUs, summing to 47 s.", "dftd4, D4 dispersion coefficients under strain (6 atoms): 1 s on 4 vCPUs (AMD EPYC).", "Together these used 3.2 vCPU-minutes."]}}